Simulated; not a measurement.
{"material": "amorphous SiO₂/largely crystalline HfO₂ with an oxide layer of 50% Ge and 50% Ra", "family": "dipole layers between amorphous silica and largely crystalline hafnia", "design": {"dopant": "Ra", "codopant": "Ge", "share": 50}, "added_cations_1e14_per_cm2": {"Ge": 3.63, "Ra": 3.63}, "method": "Learned potentials made this structure. NEP89 quenched the two films, and PET-MAD relaxed them, and then, with every mass set to 25 u, melted the middle of the stack at 5000 K, held it at 3200 K for 4.5 ps, cooled it to 1400 K in 9 ps and then to 100 K, and relaxed it. r²SCAN at 500 eV (PAW, Γ point, dipole correction) then relaxed it for up to 12 steps, towards 0.12 eV/Å. Atoms tagged 0 stayed where the potentials put them, and those tagged 2 moved as one body. The undoped stacks' and crystalline oxides' values were calculated beforehand in the DFT code, with the same PAW files. A threshold shift is the vacuum step of a blank, which is the same stack with a layer of HfO₂, less this stack's.", "check_against_measurements": "This method missed its check: for six elements, differences between mean shifts were 0.32 V off, where 0.25 was allowed and predicting no change gives 0.44. That supports a large change's direction, and not its size. The other quantities are unchecked. No measured shift was compared for Ge. No measured shift was compared for Ra.", "limits": "There is no silicon channel, gate metal or fixed charge, and the layer was put at the interface by hand. The potentials have no explicit long-range electrostatics. PET-MAD's energies favour large dipoles more than r²SCAN's do, so it probably exaggerates differences between layers. The slab's free faces can set its gap. The melt's height is fixed by an assumed volume for each oxide, which the added thickness mostly repeats.", "note": "This is one small glass. Its step scatters from glass to glass by 0.6 to 1.2 V, depending on the layer, so only the mean of many is a prediction. A state's shares are as the DFT code divides it among the atoms, and another division would give other shares.", "zero_of_the_shifts": "The blank only adds HfO₂ to HfO₂, which should shift nothing, yet its vacuum step lies 0.26 ± 0.05 V from that of the stack with no layer, for an unknown cause. So the zero of these shifts is unsure by about that much, and those from the blank were mostly more negative than the measured ones.", "threshold_shift_of_all_cells_V": {"mean": -0.895, "standard_error": 0.082, "cells": 118, "mean_from_the_stack_with_no_layer": -0.644}, "r2SCAN": {"vacuum_step_hafnia_less_silica_eV": -0.901, "slab_gap_eV": 4.176, "highest_filled_state_shares": {"O": 0.95, "Si": 0.0, "Hf": 0.04, "Ge": 0.0, "Ra": 0.01}, "lowest_empty_state_shares": {"O": 0.61, "Si": 0.03, "Hf": 0.15, "Ge": 0.14, "Ra": 0.07}, "threshold_shift_V": -0.726, "largest_force_left_eV_per_angstrom": 0.093, "dopants": {"Ge": {"effective_coordination_number": 3.94, "oxygen_bond_angstrom": 1.753, "share_of_its_oxygens_on_Si": 0.33, "share_of_its_oxygens_on_Hf": 0.53}, "Ra": {"effective_coordination_number": 6.18, "oxygen_bond_angstrom": 2.817, "share_of_its_oxygens_on_Si": 0.05, "share_of_its_oxygens_on_Hf": 0.86}}, "Si_O_Si_bridges": 44, "oxygens_on_one_Si": 8, "O_O_bonds": 0}, "structure_from_the_learned_potentials": {"cell_angstrom": [10.5, 10.5, 30.0], "elements": "O O O Si O Si Si Si O O O O O O Si O Si Si O O O O O O Si O Si O O Si Si Si O Si O O O Si Si O O O O O O O O Si O O O Si O Si O O O O O O Si O Si O Si O Si O Si O Si O O O O O O O Hf O O O O O O Hf Hf Hf O Hf O Hf O O Hf O O O O O O O O O O Hf O O Hf O O O O Hf O Hf Hf O O O O Hf O Hf O O Hf O O O Hf Hf O O Hf Hf Hf Hf O Hf Hf O O Hf O O Ge O O O O Ra Ra O O Ge O O Ge Ra O O Ra Ge", "tags": "10100011111111100111100011000101010111110011101110101110000000100111000011211211212212221111122212121121122211221111222221211221111121222221222111111111111111111111", "positions_angstrom": [[5.379, 7.857, 11.631], [4.009, 0.845, 5.962], [3.346, 2.014, 17.129], [4.506, 9.771, 6.077], [3.148, 3.468, 6.429], [2.521, 4.906, 7.026], [3.313, 4.924, 9.953], [8.831, 3.006, 9.454], [4.702, 10.324, 12.436], [9.864, 5.646, 11.165], [7.729, 1.844, 12.208], [0.63, 8.93, 13.371], [1.882, 5.513, 10.382], [8.921, 7.86, 12.303], [5.99, 3.941, 14.254], [4.399, 2.02, 8.322], [7.486, 9.611, 6.268], [4.08, 2.021, 9.934], [2.341, 0.66, 13.291], [3.115, 0.867, 10.596], [7.185, 9.693, 12.179], [7.993, 0.663, 6.127], [10.472, 0.589, 6.511], [8.596, 8.468, 5.854], [5.723, 9.438, 11.571], [7.284, 6.293, 10.765], [9.773, 7.464, 6.41], [3.448, 8.718, 5.366], [9.188, 4.302, 8.539], [3.167, 0.044, 11.982], [3.411, 1.947, 7.024], [8.547, 6.357, 11.768], [0.634, 7.739, 5.52], [9.33, 1.629, 12.016], [2.069, 1.305, 7.683], [2.604, 9.048, 11.723], [1.382, 6.716, 12.557], [8.605, 9.276, 11.553], [0.911, 5.426, 11.656], [7.426, 3.425, 10.184], [2.666, 6.396, 6.318], [0.243, 10.16, 8.907], [8.671, 8.901, 9.969], [3.301, 3.369, 10.32], [10.068, 2.002, 13.379], [9.349, 5.873, 6.337], [5.742, 9.849, 9.999], [1.246, 8.228, 12.005], [0.523, 8.166, 10.559], [8.902, 1.745, 8.405], [5.443, 1.963, 10.789], [9.834, 4.478, 7.051], [4.642, 5.581, 10.611], [6.643, 2.78, 11.465], [9.774, 2.509, 10.705], [1.863, 9.152, 7.206], [10.144, 7.732, 7.987], [6.03, 9.548, 5.495], [9.42, 3.087, 6.245], [0.948, 4.583, 7.2], [9.185, 1.55, 6.805], [3.348, 5.159, 8.383], [5.743, 6.747, 10.497], [7.209, 9.273, 7.831], [2.166, 7.961, 6.091], [7.518, 3.755, 14.918], [10.151, 8.71, 9.293], [8.107, 5.569, 13.092], [1.078, 0.036, 7.567], [4.611, 9.432, 7.674], [5.838, 8.989, 8.629], [5.655, 7.423, 9.018], [0.639, 2.035, 18.764], [0.756, 2.255, 16.036], [1.71, 4.337, 24.582], [8.45, 9.17, 19.45], [0.741, 9.862, 18.683], [4.149, 0.828, 24.632], [9.574, 0.379, 19.353], [5.911, 7.927, 20.888], [1.746, 2.59, 22.625], [6.493, 7.378, 18.142], [1.709, 0.837, 24.578], [6.962, 7.831, 24.583], [2.873, 0.622, 20.187], [5.587, 4.331, 23.109], [0.339, 4.333, 23.106], [8.255, 6.08, 24.206], [0.98, 4.364, 20.88], [7.082, 2.591, 20.556], [8.175, 0.879, 20.713], [1.841, 6.227, 20.312], [5.811, 4.221, 20.907], [4.152, 4.33, 24.633], [5.587, 0.829, 23.11], [9.4, 0.832, 24.634], [5.071, 2.824, 15.022], [1.748, 9.581, 22.624], [8.536, 3.635, 19.887], [9.403, 4.332, 24.632], [0.443, 0.787, 21.011], [2.969, 8.168, 20.018], [9.718, 2.584, 22.816], [5.889, 2.361, 18.83], [6.019, 3.724, 12.644], [8.253, 9.579, 24.208], [9.723, 9.585, 22.819], [4.47, 2.579, 22.819], [6.86, 9.771, 20.537], [3.298, 10.13, 17.517], [6.997, 6.082, 22.623], [9.721, 6.082, 22.813], [5.463, 9.764, 18.987], [4.88, 4.241, 19.112], [5.743, 9.671, 15.835], [1.513, 0.909, 17.265], [8.252, 2.582, 24.209], [4.472, 9.578, 22.816], [6.998, 9.576, 22.625], [6.962, 4.334, 24.579], [1.711, 7.83, 24.576], [0.747, 3.287, 14.302], [1.748, 6.078, 22.62], [1.639, 9.519, 20.491], [0.927, 6.103, 18.655], [4.472, 6.079, 22.816], [0.336, 0.835, 23.109], [5.609, 0.886, 20.951], [3.39, 2.989, 19.614], [4.154, 4.733, 17.104], [4.389, 0.997, 18.968], [1.653, 2.5, 20.465], [9.403, 7.83, 24.629], [3.87, 5.923, 19.605], [0.339, 7.831, 23.104], [5.59, 7.829, 23.109], [3.003, 6.079, 24.205], [3.002, 2.581, 24.208], [4.152, 7.829, 24.633], [4.8, 7.782, 19.2], [3.003, 9.578, 24.207], [6.995, 2.58, 22.626], [6.959, 0.83, 24.579], [5.905, 6.082, 16.68], [2.513, 4.038, 15.046], [10.117, 4.815, 15.053], [4.194, 9.198, 16.282], [5.544, 5.411, 14.755], [6.539, 4.794, 17.999], [7.908, 6.399, 15.936], [8.839, 0.875, 17.644], [8.99, 3.346, 17.37], [8.144, 9.222, 16.358], [9.589, 0.03, 11.779], [4.216, 7.524, 17.023], [1.69, 9.889, 14.366], [3.036, 8.879, 14.949], [0.548, 7.775, 20.972], [3.748, 3.357, 16.053], [8.363, 6.29, 20.101], [1.116, 4.142, 12.549], [0.806, 10.124, 15.827], [1.768, 6.498, 16.271], [8.446, 5.263, 14.735]]}, "structure_after_r2SCAN": {"cell_angstrom": [10.5, 10.5, 30.0], "elements": "O O O Si O Si Si Si O O O O O O Si O Si Si O O O O O O Si O Si O O Si Si Si O Si O O O Si Si O O O O O O O O Si O O O Si O Si O O O O O O Si O Si O Si O Si O Si O Si O O O O O O O Hf O O O O O O Hf Hf Hf O Hf O Hf O O Hf O O O O O O O O O O Hf O O Hf O O O O Hf O Hf Hf O O O O Hf O Hf O O Hf O O O Hf Hf O O Hf Hf Hf Hf O Hf Hf O O Hf O O Ge O O O O Ra Ra O O Ge O O Ge Ra O O Ra Ge", "tags": "10100011111111100111100011000101010111110011101110101110000000100111000011211211212212221111122212121121122211221111222221211221111121222221222111111111111111111111", "positions_angstrom": [[5.436, 7.807, 11.625], [4.009, 0.845, 5.962], [3.371, 2.015, 17.107], [4.506, 9.771, 6.077], [3.148, 3.468, 6.429], [2.521, 4.906, 7.026], [3.373, 4.912, 9.954], [8.847, 3.004, 9.456], [4.738, 10.279, 12.433], [9.934, 5.613, 11.129], [7.773, 1.805, 12.171], [0.64, 8.963, 13.301], [1.984, 5.562, 10.412], [8.983, 7.826, 12.254], [6.051, 3.878, 14.241], [4.399, 2.02, 8.322], [7.486, 9.611, 6.268], [4.103, 2.005, 9.942], [2.389, 0.623, 13.289], [3.152, 0.846, 10.602], [7.222, 9.657, 12.149], [7.993, 0.663, 6.127], [10.472, 0.589, 6.511], [8.596, 8.468, 5.854], [5.756, 9.395, 11.57], [7.36, 6.285, 10.694], [9.773, 7.464, 6.41], [3.448, 8.718, 5.366], [9.188, 4.302, 8.539], [3.205, 0.009, 11.986], [3.411, 1.947, 7.024], [8.61, 6.326, 11.719], [0.634, 7.739, 5.52], [9.376, 1.6, 11.979], [2.069, 1.305, 7.683], [2.647, 9.015, 11.691], [1.385, 6.716, 12.569], [8.64, 9.247, 11.533], [0.975, 5.417, 11.655], [7.447, 3.418, 10.18], [2.666, 6.396, 6.318], [0.243, 10.16, 8.907], [8.686, 8.876, 9.946], [3.322, 3.356, 10.313], [10.136, 1.961, 13.326], [9.349, 5.873, 6.337], [5.745, 9.831, 10.001], [1.274, 8.219, 11.984], [0.568, 8.145, 10.524], [8.902, 1.745, 8.405], [5.483, 1.935, 10.756], [9.834, 4.478, 7.051], [4.743, 5.517, 10.567], [6.676, 2.746, 11.455], [9.812, 2.501, 10.677], [1.863, 9.152, 7.206], [10.144, 7.732, 7.987], [6.03, 9.548, 5.495], [9.42, 3.087, 6.245], [0.948, 4.583, 7.2], [9.185, 1.55, 6.805], [3.348, 5.159, 8.383], [5.808, 6.717, 10.477], [7.209, 9.273, 7.831], [2.166, 7.961, 6.091], [7.591, 3.687, 14.858], [10.168, 8.702, 9.294], [8.146, 5.53, 13.025], [1.078, 0.036, 7.567], [4.611, 9.432, 7.674], [5.838, 8.989, 8.629], [5.655, 7.423, 9.018], [0.726, 2.048, 18.732], [0.808, 2.217, 15.976], [1.806, 4.33, 24.538], [8.51, 9.184, 19.396], [0.784, 9.87, 18.659], [4.245, 0.821, 24.588], [9.625, 0.41, 19.326], [5.972, 7.928, 20.85], [1.841, 2.584, 22.581], [6.56, 7.351, 18.116], [1.805, 0.83, 24.534], [7.058, 7.825, 24.539], [2.934, 0.604, 20.111], [5.682, 4.325, 23.065], [0.434, 4.327, 23.063], [8.351, 6.074, 24.163], [1.076, 4.364, 20.844], [7.161, 2.582, 20.515], [8.227, 0.862, 20.695], [1.904, 6.222, 20.223], [5.906, 4.22, 20.867], [4.248, 4.323, 24.589], [5.682, 0.823, 23.066], [9.495, 0.826, 24.59], [5.121, 2.766, 14.995], [1.843, 9.575, 22.58], [8.644, 3.597, 19.918], [9.498, 4.325, 24.588], [0.526, 0.79, 20.98], [3.017, 8.17, 19.916], [9.814, 2.578, 22.773], [5.963, 2.351, 18.796], [6.044, 3.672, 12.626], [8.349, 9.573, 24.164], [9.819, 9.578, 22.775], [4.566, 2.573, 22.775], [6.92, 9.758, 20.484], [3.368, 10.133, 17.428], [7.092, 6.076, 22.579], [9.817, 6.076, 22.769], [5.53, 9.755, 18.938], [4.966, 4.233, 19.085], [5.766, 9.559, 15.692], [1.551, 0.89, 17.235], [8.348, 2.575, 24.165], [4.567, 9.572, 22.772], [7.094, 9.57, 22.582], [7.057, 4.327, 24.535], [1.807, 7.824, 24.532], [0.811, 3.249, 14.26], [1.843, 6.072, 22.576], [1.694, 9.505, 20.435], [0.989, 6.073, 18.582], [4.568, 6.073, 22.772], [0.431, 0.829, 23.065], [5.67, 0.871, 20.917], [3.485, 2.975, 19.596], [4.23, 4.7, 17.058], [4.458, 0.992, 18.916], [1.742, 2.497, 20.418], [9.499, 7.824, 24.585], [3.945, 5.911, 19.567], [0.434, 7.824, 23.06], [5.686, 7.823, 23.065], [3.098, 6.072, 24.161], [3.097, 2.575, 24.164], [4.247, 7.822, 24.589], [4.868, 7.774, 19.15], [3.099, 9.572, 24.163], [7.091, 2.574, 22.582], [7.054, 0.824, 24.535], [5.993, 6.064, 16.642], [2.588, 3.98, 14.984], [10.174, 4.78, 14.964], [4.226, 9.148, 16.211], [5.62, 5.353, 14.726], [6.622, 4.789, 17.969], [7.967, 6.347, 15.867], [8.925, 0.94, 17.64], [9.159, 3.475, 17.399], [8.153, 9.248, 16.436], [9.622, 0.005, 11.719], [4.272, 7.5, 16.989], [1.71, 9.846, 14.352], [3.041, 8.798, 14.894], [0.623, 7.761, 20.925], [3.811, 3.326, 16.02], [8.425, 6.283, 20.096], [1.202, 4.108, 12.498], [0.839, 10.084, 15.81], [1.891, 6.423, 16.14], [8.49, 5.206, 14.666]]}, "run_times": ["melt and quench of 2 cells with the learned potential PET-MAD, 64 runs (164 atoms): 2,034 to 4,594 s each on 4 vCPUs (AMD EPYC, Intel Xeon).", "r²SCAN relaxation, 128 runs (164 atoms): 271 to 3,019 s each on 16 vCPUs (AMD EPYC, Intel Xeon).", "HSE06 single point, 4 runs (164 atoms): 438 to 837 s each on 16 vCPUs (AMD EPYC, Intel Xeon)."]}